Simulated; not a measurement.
{"formula": "Ca2Ir3ZnGa4", "space_group": "P-4m2", "property": "Mössbauer parameters", "of": {"nucleus": "193Ir"}, "method": {"name": "r²SCAN", "program": "dft", "known_error": "These runs use's own PAW data, which differ from the ground state's."}, "notes": ["Spin–orbit coupling is left out, which can move the gradients at and beside Ir. In our tests it moved some heavy elements' by next to nothing, and Bi's in Bi₂Se₃ by over half."], "caution": "Some of these results are doubtful; see the notes after them.", "structure": {"cell": {"a": 4.103, "c": 10.791}, "sites": [["Ca", "2g", 0, 0.5, 0.2567], ["Ir", "1a", 0, 0, 0], ["Ir", "2g", 0, 0.5, 0.6344], ["Zn", "1b", 0.5, 0.5, 0], ["Ga", "1c", 0.5, 0.5, 0.5], ["Ga", "1d", 0, 0, 0.5], ["Ga", "2g", 0, 0.5, 0.8639]], "relaxed_in": "r²SCAN", "starting_structure": "a calculated one from the Alexandria database"}, "values": {"sites": {"Ir1": {"isomer_shift_mm_per_s": 0.33, "quadrupole_splitting_mm_per_s": -0.95, "Vzz_1e21_V_per_m2": -6.18, "asymmetry": 0, "Vzz_axis": "along c"}, "Ir2": {"isomer_shift_mm_per_s": 1.2, "quadrupole_splitting_mm_per_s": -2.16, "Vzz_1e21_V_per_m2": -14.0, "asymmetry": 0.15, "Vzz_axis": "along c (towards a neighbouring Ga)"}}, "mean_isomer_shift_mm_per_s": 0.91}, "ground_state": {"method": "r²SCAN", "program": "dft", "energy_above_hull_meV_per_atom": 46, "magnetic_order": "none"}, "notes_on_the_results": {"notes": ["The parameters are for atoms at rest. Velocities are for the γ ray of 73 keV. The splitting has the sign of eQVzz, for the ground level's tabulated quadrupole moment Q of +751 mb (Stone, IAEA, INDC(NDS)-0833, 2021). A site's number counts its element's sites in the structure's order.", "At Ir1, a coarser mesh of k-points changes the quadrupole splitting by 0.07 mm/s.", "By Löwdin's projections in the DFT code, Ir1's d orbitals hold 8.22 electrons, and dxy + dx²−y² − (dxz + dyz)/2 − dz² is −0.11, with z along the axis of Vzz; Ir2's d orbitals hold 8.24 electrons, and dxy + dx²−y² − (dxz + dyz)/2 − dz² is +0.10, with z along the axis of Vzz. These counts move charge from anions to cations, so they compare only between sites with like neighbours, and to about 0.03 electron. A positive imbalance makes Vzz more positive, but uneven p orbitals, which aren't counted, often outweigh it.", "The isomer shift is against Ir metal, from the density at the nucleus by a straight line that is fitted to the measured shifts of 7 sites. So few sites make the known error itself unsure, and five of them are complex ions, which we calculated in salts of our own choice."]}, "run_times": {"this_property": ["r²SCAN single point with electric field gradients (10 atoms, 2,250 k-points): 2.4 min on 4 vCPUs (Intel Xeon).", "r²SCAN single point with electric field gradients on a coarser k-mesh as a check (10 atoms, 968 k-points): 63 s on 4 vCPUs (Intel Xeon).", "r²SCAN single point (10 atoms, 486 k-points): 52 s on 4 vCPUs (AMD EPYC).", "Together these used 17 vCPU-minutes."]}}